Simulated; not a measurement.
{"formula": "Sc2Ni2Si", "space_group": "Immm", "property": "orbital make-up of the electronic states", "method": {"name": "r²SCAN, with Löwdin's projections of the states", "program": "our DFT code", "known_error": "In our tests on 61 crystals, our DFT code and VASP agreed within 0.05 eV on a centre and 1 point on a share nine times in ten, but another choice of orbitals often changes a share by 10 to 60% of itself, and typically moves a centre by 0.1 eV, or by 0.3 for an early metal's d and 0.7 for a metal's p."}, "notes": ["Our DFT code projects the states on free atoms' orbitals, made orthogonal by Löwdin's method, and our own script averages over energy, so counts and shares are approximate.", "A shell's centre is the mean energy of the middle 80% of its filled states, over all its element's atoms, and its marks are the means around their 10% and 90% points. Its count includes its share of the bonds, so a formally empty shell has one too.", "Energies are from the Fermi level, and states are counted down to −12 eV, or −17 for Sc 3d and Si 3p. A shell may have gaps between its marks, so its centre is a mean and needn't be a level. Weight in a distant band can pull a mark far out, and the centre too.", "Densities of states are of both spins, and are converged to about 5%, except beside narrow peaks and in dips. Those at the Fermi level are averaged over about 0.1 eV, so beside a steep edge they take in its tail.", "The rest of the states lies in shells that aren't named, such as most elements' outer s, or in no orbital, as between the atoms. Most metals' empty p shells aren't projected on, so their neighbours' counts and shares take in part of that weight.", "The d shell of Sc is wide enough to take in part of the neighbours' states, so its weight in the filled states and at the Fermi level can be too high."], "structure": {"cell": {"a": 3.912, "b": 4.972, "c": 7.848}, "sites": [["Sc", "4i", 0, 0, 0.3026], ["Ni", "4g", 0, 0.2578, 0], ["Si", "2b", 0, 0.5, 0.5]], "relaxed_in": "r²SCAN", "starting_structure": "a calculated one from the Alexandria database"}, "values": {"filled_shells": {"Sc 3d": {"electrons_per_atom": 1.9, "centre_eV": -2.21, "lower_mark_eV": -5.1, "upper_mark_eV": -0.3}, "Ni 3d": {"electrons_per_atom": 8.9, "centre_eV": -2.37, "lower_mark_eV": -3.6, "upper_mark_eV": -1.2}, "Si 3p": {"electrons_per_atom": 3.4, "centre_eV": -3.53, "lower_mark_eV": -5.6, "upper_mark_eV": -0.7}}, "states_at_the_fermi_level_per_eV_per_atom": 0.74, "mean_states_per_eV_per_atom_in_ranges_from_the_fermi_level": {"−1.5 to 0 eV": 0.75, "−0.3 to 0 eV": 0.55, "0 to 0.3 eV": 0.85, "0 to 1.5 eV": 0.87}, "shares_at_the_fermi_level_percent": {"Sc 3d": 54, "Ni 3d": 18, "Si 3p": 9, "the rest": 18}, "states_at_the_fermi_level_per_eV_per_atom_of_its_element": {"Sc 3d": 1.01, "Ni 3d": 0.34, "Si 3p": 0.33}}, "ground_state": {"method": "r²SCAN", "program": "our DFT code", "energy_above_hull_meV_per_atom": 20, "magnetic_order": "none"}, "notes_on_the_results": {"notes": ["Within 1.5 eV of the Fermi level the density of states, per eV and atom and averaged over about 0.1 eV, is highest (1.32) at −1.40 eV. Within 1.5 eV of the Fermi level it is lowest (0.51) at −0.25 eV."]}, "run_times": {"this_property": ["Our DFT code, r²SCAN single point with density of states (5 atoms, 10×10×10 k-mesh, 19×19×19 k-mesh for the density of states): 17 s on 16 vCPUs (AMD EPYC)."]}}